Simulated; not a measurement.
{"formula": "Cr4ZnGaC2", "space_group": "P-6m2", "property": "magnetocrystalline anisotropy and orbital moments", "method": {"name": "r²SCAN with spin–orbit coupling, in the projected form, by second variation, summed by tetrahedra", "program": "dft", "known_error": "On 20 ferromagnetic metals in our tests, given their measured structures and orders, it had the measured easy direction for 16 and the anisotropy constant within a factor of two for 10, but another order can reverse its sign. r²SCAN has no unique form for spins that can tilt. On 60 random magnets with small cells, in the DFT code but with smearing, older PAW data and coarser k-meshes, the spin–orbit part in its multicollinear form, which we trust less, differed from the projected form's by a median of 21%, and had the other sign for 6. In the projected form, second variation came within 10% of self-consistent runs for 56 of the 58 of those that had both."}, "notes": ["The anisotropy is for 0 K, and includes the dipolar energy. We haven't tested the orbital moments against measurements.", "The remaining notes are on the crystal's structure and ground state.", "r²SCAN puts the magnetic metals Cr, Fe and Co too low in energy beside many of their compounds, so one that has been made can seem unstable, most of all where that element is among its competing phases.", "r²SCAN can give a metal moments that are too large, or that the real one lacks, and can choose the wrong order."], "caution": "The crystal's structure or ground state is in some doubt; see the notes after the results.", "structure": {"cell": {"a": 2.955, "c": 12.641}, "sites": [["Cr", "2g", 0, 0, 0.3347], ["Cr", "2h", "1/3", "2/3", 0.1701], ["Zn", "1a", 0, 0, 0], ["Ga", "1d", "1/3", "2/3", 0.5], ["C", "2i", "2/3", "1/3", 0.2526]], "relaxed_in": "r²SCAN", "starting_structure": "a calculated one, made by putting other elements into a structure from the Materials Project or the Crystallography Open Database and relaxing it with the learned potential PET-OMat"}, "values": {"anisotropy_constant_MJ_per_m3": -0.14, "anisotropy_energy_meV_per_magnetic_atom": -0.021, "easy_plane_at_right_angles_to": "c", "direction_is_clear_of_the_k_point_error": true, "spin_magnetisation_T": 0.06, "orbital_moments_μB": {"spins along c": {"Cr1": -0.009, "Cr2": -0.012, "Ga": -0.002}, "spins along a": {"Cr1": -0.011, "Cr2": -0.016, "Ga": 0.0}}}, "ground_state": {"method": "r²SCAN", "program": "dft", "energy_above_hull_meV_per_atom": 39, "magnetic_order": "ferrimagnetic", "kind_of_order_is_decided_in_this_method": false}, "notes_on_the_results": {"notes": ["In the calculated order, spins are opposed in all of the Cr1–Cr2 pairs at 2.69 Å and in none of the Cr1–Cr1 pairs at 2.95 Å. An element's sites are numbered as they come in the structure. The real crystal's pattern can be another.", "Spin–orbit coupling is added to the collinear state by second variation. In r²SCAN the spin moments within atomic spheres are Cr1 −1.84, Cr2 2.00, Zn −0.03, Ga 0.09 μB.", "The spins lie in the plane at right angles to c. Along c they cost 0.0206 meV per magnetic atom more, so K = −0.138 MJ/m³, to within about 0.033 from the k-points and how they are summed.", "In meV per magnetic atom, the energy along a less that along c is made of +0.054 from spin–orbit coupling in second variation with smearing, +0.007 from removing the smearing and −0.081 from the dipolar fields between the atoms (without a sample's shape). Half the change in each element's spin–orbit energy is Cr +0.053, Zn +0.004, Ga −0.003, C +0.000. That splits what two elements cause together equally between them, and would add up to the first part if second order were exact.", "Orbital moments are means over a site's atoms, projected on orthogonalised (Löwdin) atomic orbitals, in second variation, and positive where parallel to the atom's spin.", "The anisotropy field 2|K|/M would be 6.0 T, but no field, magnetic hardness or energy product is given as a value where μ₀M is under 0.2 T.", "The dipolar part is summed over the spin density of the run without spin–orbit coupling. It leaves out each atom's field on itself, taking an atom to be all the points that lie nearest to it. With touching spheres as the atoms, it would be −0.076 meV per magnetic atom, in place of −0.081.", "In its projected form, r²SCAN sees the spin density only along the direction that is being tested, so a tilt of the spins away from that direction has no exchange field.", "The finest k-mesh has 4,056 points. The directions' energies are summed on it by tetrahedra, which have no smearing but converge more slowly with the k-mesh. The density, the spin and orbital moments and the elements' shares have a Gaussian smearing of 0.1 eV. The PAW data and the cutoff, of 528 eV, are the defaults of the DFT code.", "The remaining notes are on the crystal's structure and ground state.", "The magnetic order is undecided, since the lowest states are too close to rank with confidence."]}, "run_times": {"this_property": ["r²SCAN single point (8 atoms, 507 k-points, spin-polarised): 24 s on 4 vCPUs (Intel Xeon).", "NumPy and SciPy, dipolar sum over the spin density: 4 s on 4 vCPUs (Intel Xeon).", "r²SCAN single point with force-theorem magnetic anisotropy, continued from the converged state (8 atoms, 507 k-points, 4,056-point k-mesh for the non-self-consistent bands, spin-polarised): 3.5 min on 4 vCPUs (Intel Xeon).", "Together these used 16 vCPU-minutes."]}}